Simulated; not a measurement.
{"material": "amorphous Si₅₈Al₃₆B₆ oxide", "family": "silicate glasses and oxynitrides", "design": {"base": "Si", "second": "Al", "second_percent": 36, "third": "B", "third_percent": 6, "fourth": null, "fourth_percent": 0, "nitrogen": 0}, "nominal_atomic_percent": {"Al": 12.9, "B": 2.15, "O": 64.16, "Si": 20.79}, "method": "One cell of this glass, which learned potentials quenched from the melt and DFT then relaxed. One cell's values scatter about the glass's. Springs kept the hot anions from pairing. So fast a quench leaves more disorder than a real glass has, and the composition may really crystallise or unmix. VASP then calculated the cells in r²SCAN+rVV10 at one k-point, without spin. A cell counts as relaxed if no force is over 0.15 eV/Å. A learned potential proposes how the ions follow a strain or a field, and directions in which it slides are pinned. That can leave one cell's modulus a fifth too high. The moduli are Voigt's averages, an upper bound. Neighbours are counted within 1.32 times the cation's usual distance to its three nearest anions, and their means are over the cations. The mean bond length averages each kind of bond's median. The formation energy is from the elements' crystals and molecules, whose runs had their own cutoff and k-meshes, with no correction. The electrons' responses are plain r²SCAN's. The spectrum is of independent electrons on a finer mesh, with the empty bands raised by HSE06's shift. Tauc's line is fitted where α is 30,000 to 200,000 per cm, and no gap is given where it ends well below the cells' lowest transitions. The index is at 633 nm, from ε∞ in a finite field, with that spectrum's dispersion.", "check_against_measurements": {"summary": "Against measurements on dense films and bulk glasses of oxides and oxynitrides, this method's mean error, and its root-mean-square error in a change, were: density 1% low and 5% (45 cases); Young's modulus 18% low and 21% (29 cases); index 1% high and 3% (34 cases); dielectric constant κ 3% low and 37% (76 cases); Tauc gap 13% low and 23% (31 cases, and 1 with no value). Over amorphous materials of all sorts, they were 1% high and 2% for 50 bond lengths, and 1% high and 13% for 53 coordination numbers. No formation energy or thermal conductivity was compared.", "properties": {"density": {"bar": "met", "least_change_taken_as_resolved": "12%"}, "Young's modulus": {"bar": "missed, with an error in a change of 21% (23% among films), against a bar of 11% and 64% for predicting no change", "least_change_taken_as_resolved": "26%"}, "refractive index": {"bar": "missed, with an error in a change of 4.1% among films, against a bar of 3.5% and 19% for predicting no change", "least_change_taken_as_resolved": "7%"}, "dielectric constant κ": {"bar": "missed, with an error in a change of 37% (45% among films), against a bar of 15% and 90% for predicting no change", "least_change_taken_as_resolved": "57%"}, "Tauc gap": {"bar": "missed, with an error in a change of 23%, against a bar of 9% and 39% for predicting no change", "least_change_taken_as_resolved": "26%"}, "mean bond length": {"bar": "missed, with an error in a change of 2.7% among films, against a bar of 2% and 22% for predicting no change", "least_change_taken_as_resolved": "4%"}, "mean coordination number": {"bar": "missed, with an error in a change of 13% (15% among films), against a bar of 10% and 69% for predicting no change", "least_change_taken_as_resolved": "17%"}}}, "atoms_in_the_cell": {"Al": 12, "B": 2, "O": 63, "Si": 21}, "density_g_per_cm3": 2.443, "youngs_modulus_gpa": 81.097, "mean_coordination": 4.029, "mean_bond_length_angstrom": 1.664, "formation_energy_ev_per_atom": -2.951, "bulk_modulus_gpa": 51.541, "shear_modulus_gpa": 32.759, "failures": [], "structure_from_the_learned_potential": {"cubic_cell_side_angstrom": 10.994, "positions_angstrom": {"Al": [[10.492, 0.476, 4.849], [5.366, 3.237, 8.339], [1.363, 5.518, 5.77], [5.298, 1.912, 4.253], [8.55, 9.027, 0.955], [9.198, 6.256, 5.938], [7.95, 2.421, 3.631], [10.532, 3.6, 5.488], [3.714, 10.932, 0.265], [8.484, 10.276, 3.559], [6.734, 0.564, 1.374], [5.287, 6.759, 3.146]], "B": [[9.212, 9.24, 5.816], [5.119, 7.051, 8.945]], "O": [[6.625, 3.471, 9.447], [1.161, 10.476, 7.738], [3.189, 9.61, 1.188], [10.906, 4.694, 1.935], [8.209, 0.989, 0.487], [3.556, 9.331, 7.26], [6.898, 7.478, 3.074], [10.333, 10.114, 3.392], [5.506, 5.707, 4.569], [7.698, 1.131, 7.101], [1.16, 0.946, 4.742], [1.569, 3.008, 9.946], [2.617, 1.269, 0.551], [6.011, 6.261, 9.576], [3.596, 2.247, 4.447], [1.08, 5.558, 4.06], [6.007, 10.309, 7.711], [9.16, 3.196, 10.418], [10.217, 9.623, 0.778], [3.653, 3.974, 8.376], [9.934, 2.049, 6.034], [2.633, 4.785, 2.043], [5.798, 0.648, 5.336], [7.594, 10.086, 2.053], [9.999, 1.16, 8.434], [7.721, 7.778, 0.133], [9.298, 6.676, 4.312], [2.873, 7.04, 0.779], [5.182, 8.377, 9.216], [1.846, 8.256, 9.056], [8.846, 0.956, 4.029], [8.224, 9.222, 4.916], [10.549, 7.059, 8.805], [3.855, 7.81, 3.081], [10.53, 5.153, 6.274], [6.629, 3.27, 4.713], [10.03, 10.271, 6.066], [1.317, 6.932, 6.843], [7.999, 7.756, 8.625], [6.458, 1.626, 2.845], [9.368, 8.025, 2.267], [3.081, 5.222, 5.987], [3.535, 10.378, 9.375], [8.77, 2.971, 1.969], [5.371, 0.308, 0.415], [0.792, 0.334, 10.008], [8.396, 5.51, 2.223], [3.584, 4.721, 10.718], [1.325, 2.985, 3.203], [1.648, 5.516, 9.072], [10.886, 1.891, 0.783], [5.467, 4.41, 6.866], [4.251, 6.555, 8.012], [9.427, 8.029, 6.627], [1.296, 3.389, 5.663], [8.739, 3.416, 7.923], [9.38, 3.749, 4.085], [1.214, 8.406, 2.373], [7.708, 5.397, 6.118], [9.907, 9.619, 8.852], [5.156, 1.712, 7.666], [5.06, 5.747, 1.719], [8.381, 5.465, 9.747]], "Si": [[8.168, 3.91, 9.386], [2.507, 4.276, 9.628], [9.05, 1.916, 7.393], [3.613, 5.623, 1.086], [10.772, 9.073, 2.199], [1.137, 6.918, 8.415], [7.519, 6.821, 9.877], [6.405, 4.772, 5.458], [4.017, 5.182, 7.202], [1.292, 4.565, 2.837], [1.239, 1.65, 10.868], [9.295, 2.131, 0.595], [10.917, 10.884, 8.732], [9.471, 4.377, 2.543], [6.146, 0.719, 6.888], [9.508, 8.17, 8.301], [2.359, 9.599, 8.333], [4.725, 9.648, 8.357], [2.833, 8.248, 1.907], [8.38, 6.933, 3.053], [1.974, 2.323, 4.55]]}}, "structure_relaxed_by_dft": {"cubic_cell_side_angstrom": 10.972, "positions_angstrom": {"Al": [[10.472, 0.47, 4.834], [5.35, 3.217, 8.315], [1.356, 5.524, 5.76], [5.298, 1.886, 4.247], [8.53, 9.02, 0.948], [9.184, 6.242, 5.934], [7.931, 2.41, 3.623], [10.514, 3.592, 5.479], [3.72, 10.92, 0.259], [8.453, 10.254, 3.558], [6.72, 0.565, 1.362], [5.276, 6.735, 3.148]], "B": [[9.19, 9.216, 5.805], [5.098, 7.029, 8.942]], "O": [[6.613, 3.448, 9.422], [1.148, 10.458, 7.726], [3.221, 9.622, 1.228], [10.864, 4.702, 1.924], [8.206, 0.972, 0.487], [3.549, 9.311, 7.247], [6.872, 7.48, 3.074], [10.311, 10.084, 3.391], [5.503, 5.678, 4.556], [7.686, 1.13, 7.083], [1.152, 0.953, 4.701], [1.561, 2.998, 9.925], [2.626, 1.274, 0.557], [5.982, 6.237, 9.585], [3.603, 2.243, 4.433], [1.068, 5.571, 4.051], [6.008, 10.278, 7.711], [9.152, 3.185, 10.397], [10.195, 9.612, 0.77], [3.638, 3.956, 8.349], [9.928, 2.037, 6.021], [2.587, 4.848, 1.995], [5.804, 0.614, 5.314], [7.569, 10.067, 2.051], [9.974, 1.16, 8.431], [7.706, 7.766, 0.139], [9.272, 6.651, 4.304], [2.926, 7.069, 0.729], [5.156, 8.356, 9.216], [1.839, 8.243, 9.055], [8.828, 0.952, 4.021], [8.191, 9.198, 4.912], [10.517, 7.04, 8.797], [3.831, 7.761, 3.086], [10.519, 5.146, 6.265], [6.625, 3.242, 4.719], [10.008, 10.248, 6.054], [1.32, 6.935, 6.833], [7.958, 7.727, 8.603], [6.439, 1.616, 2.832], [9.348, 8.008, 2.262], [3.069, 5.212, 5.966], [3.525, 10.363, 9.365], [8.744, 2.962, 1.969], [5.383, 0.312, 0.365], [0.79, 0.328, 10.006], [8.348, 5.498, 2.224], [3.591, 4.717, 10.678], [1.344, 3.005, 3.177], [1.638, 5.503, 9.053], [10.872, 1.891, 0.805], [5.458, 4.391, 6.853], [4.243, 6.534, 7.994], [9.405, 8.002, 6.615], [1.299, 3.39, 5.642], [8.733, 3.417, 7.9], [9.358, 3.742, 4.084], [1.218, 8.38, 2.336], [7.7, 5.375, 6.123], [9.866, 9.595, 8.843], [5.134, 1.699, 7.627], [5.064, 5.726, 1.717], [8.366, 5.451, 9.738]], "Si": [[8.156, 3.898, 9.365], [2.502, 4.264, 9.603], [9.039, 1.913, 7.376], [3.624, 5.633, 1.057], [10.752, 9.051, 2.19], [1.129, 6.911, 8.407], [7.492, 6.799, 9.867], [6.401, 4.747, 5.455], [4.006, 5.166, 7.18], [1.277, 4.587, 2.82], [1.24, 1.648, 10.859], [9.282, 2.125, 0.601], [10.885, 10.857, 8.732], [9.435, 4.374, 2.542], [6.141, 0.701, 6.87], [9.471, 8.145, 8.289], [2.35, 9.583, 8.319], [4.716, 9.628, 8.351], [2.842, 8.24, 1.897], [8.35, 6.925, 3.049], [1.978, 2.327, 4.526]]}}, "run_times": ["melt and quench on the learned potential PET-MAD-S 1.6 (with VASP's single points, to correct its pressure), 5 runs (98 to 103 atoms): 2,875 to 6,053 s each on 4 vCPUs (AMD EPYC, Intel Xeon).", "r²SCAN+rVV10 relaxation in VASP, 6 runs (98 to 103 atoms): 141 to 399 s each on 16 vCPUs (AMD EPYC, Intel Xeon).", "r²SCAN response to a field in VASP, 4 runs (98 to 103 atoms): 783 to 1,101 s each on 16 vCPUs (AMD EPYC, Intel Xeon).", "r²SCAN+rVV10 force constants in VASP, 4 runs (98 to 103 atoms): 411 to 746 s each on 16 vCPUs (AMD EPYC, Intel Xeon).", "r²SCAN+rVV10 elastic constants in VASP, with no result: 600 s on 16 vCPUs (Intel Xeon).", "HSE06 levels in VASP, 4 runs (98 to 103 atoms): 91 to 168 s each on 16 vCPUs (AMD EPYC, Intel Xeon).", "r²SCAN optical spectrum in VASP, 4 runs (98 to 103 atoms): 419 to 821 s each on 16 vCPUs (AMD EPYC, Intel Xeon).", "r²SCAN response to a field in VASP (again, by damped steps, as the Born charges had missed their sum rule) (103 atoms): 1,517 s on 16 vCPUs (AMD EPYC).", "r²SCAN+rVV10 elastic constants in VASP, 5 runs (98 to 103 atoms): 544 to 1,048 s each on 16 vCPUs (AMD EPYC).", "melt and quench on the learned potential PET-MAD-S 1.6 (103 atoms): 10,898 s on 4 vCPUs (AMD EPYC)."]}